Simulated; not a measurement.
{"formula": "As2TeSe2", "space_group": "C2/m", "property": "self-trapping of a carrier as a small polaron", "of": {"carrier": "hole"}, "method": {"name": "r²SCAN+rVV10 supercell at one k-point, searched from several distortions in PBEsol, with the carrier's self-interaction avoided by taking its energy from an orbital of the distorted, neutral cell and its forces from a run with a twentieth of it", "program": "VASP 6.6.1, with our DFT code for the permittivities", "known_error": "In 34 cases in oxides and halides, of which only three were free holes, it agreed with measurement on whether a carrier traps itself."}, "notes": ["Only a few of the crystal's bonds and sites were distorted, so a trap elsewhere isn't ruled out.", "The values leave out spin–orbit coupling.", "The remaining notes are on the crystal's structure and ground state.", "Without spin–orbit coupling, a narrow gap in r²SCAN+rVV10 of a compound of Sb, Te, Hg or Tl can be too wide as well as too narrow."], "caution": "Some of these results are doubtful; see the notes after them.", "values": {"trapping_energy_eV": 0.0}, "structure": {"cell": {"a": 14.327, "b": 3.842, "c": 9.507, "beta": 94.86}, "sites": [["As", "4i", 0.1178, 0, 0.4333], ["As", "4i", 0.2952, 0, 0.8632], ["Te", "4i", 0.4738, 0, 0.7213], ["Se", "4i", 0.1373, 0, 0.9653], ["Se", "4i", 0.2662, 0, 0.3298]], "relaxed_in": "r²SCAN+rVV10", "starting_structure": "a calculated one, made by putting other elements into a structure from the Materials Project or the Crystallography Open Database and relaxing it with the learned potential PET-OMat"}, "ground_state": {"method": "r²SCAN+rVV10", "program": "our DFT code", "energy_above_hull_meV_per_atom": 2, "magnetic_order": "none"}, "notes_on_the_results": {"notes": ["The perfect crystal gains by a distortion that a defect or a carrier set off in another calculation, so it is probably unstable at 0 K, and these numbers are for the undistorted form.", "The supercell has 50 atoms, and its images lie 9.5 Å apart. In that cell, at one mean-value k-point, away from Γ, VASP relaxed six starting distortions with PBEsol, in which none bound the hole, and then the likeliest of them with r²SCAN+rVV10. In r²SCAN+rVV10, at that k-point, the undistorted cell's highest filled orbital is 61% on Se, 23% on As and 16% on Te, counting only what lies within spheres about the atoms.", "No self-trapped hole was found. From the likeliest starting structure it spread too far to count as localised in both functionals, even when the forces that it exerts on the atoms were artificially increased. So the trapping energy is given as 0. A large polaron, wider than the cell, isn't ruled out.", "A starting distortion around a single atom was calculated for Se, Te and As. A lower state may have been missed, since the starting structures covered one of the two sites of As."]}, "run_times": {"this_property": ["Our DFT code, r²SCAN single point, 2 runs (10 atoms): 8 s (40 k-points) and 13 s (144 k-points) on 4 vCPUs (AMD EPYC).", "Our DFT code, r²SCAN single point with band energies (10 atoms, 108 k-points, bands at 158 k-points): 12 s on 16 vCPUs (AMD EPYC).", "Our DFT code, r²SCAN single point with band energies, 3 runs (10 atoms, 108 k-points): from 11 s (bands at 11 k-points) to 15 s (bands at 27 k-points) on 4 vCPUs (AMD EPYC), summing to 39 s.", "Our DFT code, r²SCAN DFPT Γ-point phonons, permittivity and Born charges with their ground state (10 atoms, 108 k-points, further k-points of its own for the field's response): 2.0 min on 16 vCPUs (AMD EPYC).", "Our DFT code, r²SCAN DFPT Γ-point phonons with their ground state (10 atoms, 432 k-points): 2.4 min on 16 vCPUs (AMD EPYC).", "pydefect, finite-size charge corrections: 3 s on 4 vCPUs (Intel Xeon)."]}}